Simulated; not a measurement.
{"molecule": "Zr(SH)", "what": "The cross section and rate for the ionisation of (sulfanyl)zirconium by electrons, with its polarisability, in the gas", "formula": "HSZr", "ligands": {"SH": "sulfanyl"}, "about": "Each species is calculated as one molecule in vacuum, in its lowest form found. Molecules are chosen to fill series, and some have never been made.", "series": ["The ions of M(SH), in the gas", "The ions of ZrX, in the gas", "The ions of Zr(SH)ₙ, in the gas"], "method": {"structure": "The lowest form found of the neutral, a quartet, from starts that the learned potential OrbMol-v2 proposed. It was relaxed in ωB97X-D3(BJ), in PySCF.", "cross_section": "The binary-encounter-Bethe (BEB) model of Kim and Rudd (Phys. Rev. A 50, 3954), a formula with no fitted constant, on the binding and kinetic energies of Hartree–Fock orbitals from PySCF 2.15.1. Those are in def2-TZVP. The level with the largest share (88%) of the orbital that ωB97X-D3(BJ)'s ion lacks is moved to ωB97M-V's vertical ionisation energy, as is any that lies above that, and the others keep Hartree–Fock's energies, which are often too deep. The rates depend strongly on those levels, so they're rougher than the peak. It's the total over all the ions that a collision gives, but leaves out excitation followed by autoionisation. Orbitals of like energies are listed together. Atoms beyond Ne have that basis uncontracted, and SBKJC core potentials, after Huo and Kim (Chem. Phys. Lett. 319, 576). Ionisation from those cores is left out.", "on_G₀W₀'s_levels": "The same sum, on ωB97X-D3(BJ)'s orbitals in that basis, with their binding energies from PySCF's G₀W₀ (density-fitted, by analytic continuation), and with no level moved. Each estimates a band of the photoelectron spectrum, without spin–orbit coupling, though beyond about 20 eV a real band often breaks up into satellites. Levels that DFT puts deeper than 40 eV only keep DFT's energies, and are marked so. A level's make-up is Löwdin's, in the free atoms' orbitals. Each spin has levels of its own, which only roughly stand for the ion's multiplets.", "dipole_and_polarisability": "ωB97M-V without its VV10 term, in PySCF, with all electrons in x2c-TZVPPall and diffuse functions. The polarisability is the electronic part alone, from the dipole in small static fields."}, "checks_against_measurements": ["On 1 measured peak cross section of a transition metal's compound, BEB on Hartree–Fock's levels is off by 0.30 Å² (2.0%), but that is too few to judge. BEB on G₀W₀'s levels is off by 9.7%.", "The rates, and the cross sections away from the peak, aren't checked.", "On 23 measured first photoelectron bands of transition metals' compounds (mostly closed shells), G₀W₀ is off by a mean of 0.25 eV (2.6%) and at most 0.7 eV, which passes the limit of 5% that was set beforehand. Their deeper levels aren't checked.", "On 16 measured polarisabilities (of hydrides, halides, three metallocenes and OsO4), ωB97M-V is off by a mean of 0.31 Å³ (3.6%), which passes the limit of 6% that was set beforehand, as do its trends. It had no case like this one, so this counts as unchecked."], "doubts": ["Some of these results are doubtful; see the notes after them."], "vertical_ionisation_energy_eV": {"ωB97M-V": 6.41, "PBE0-D3(BJ)": 6.55, "r²SCAN-D4": 6.58, "B2GP-PLYP-D3(BJ)": 6.37, "CCSD(T)": 6.41}, "Hartree–Fock_orbitals_[binding_eV,kinetic_eV,electrons]": [[6.6, 10.7, 1], [8.1, 34.8, 2, "moved to the ionisation energy"], [9.7, 17.1, 1], [9.8, 19.6, 1], [10.5, 20.3, 2], [14.0, 18.7, 2], [24.7, 12.8, 2], [38.5, 41.7, 2], [39.2, 40.5, 1], [41.7, 40.2, 3], [66.4, 27.7, 1], [68.6, 27.3, 1]], "BEB_cross_section_Å²": {"8 eV": 1.03, "10 eV": 2.33, "12 eV": 3.94, "15 eV": 6.01, "20 eV": 8.51, "30 eV": 10.9, "50 eV": 11.8, "70 eV": 11.5, "100 eV": 10.4, "200 eV": 7.62, "500 eV": 4.22, "1000 eV": 2.5}, "its_peak": {"eV": 50, "Å²": 11.8}, "BEB_rate_coefficient_for_Maxwellian_electrons_m³_per_s": {"kT = 2 eV": {"value": 2.6e-15, "with_the_methods'_highest_and_lowest_ionisation_energies": [2.5e-15, 2.7e-15]}, "kT = 3 eV": {"value": 1.1e-14, "with_the_methods'_highest_and_lowest_ionisation_energies": [1.1e-14, 1.1e-14]}, "kT = 5 eV": {"value": 4.2e-14, "with_the_methods'_highest_and_lowest_ionisation_energies": [4e-14, 4.2e-14]}, "kT = 10 eV": {"value": 1.3e-13, "with_the_methods'_highest_and_lowest_ionisation_energies": [1.3e-13, 1.3e-13]}}, "on_G₀W₀'s_levels": {"G₀W₀_levels_[binding_eV,kinetic_eV,electrons,make-up]": [[6.6, 35.2, 1, "91% Zr 4d"], [6.8, 13.3, 1, "77% Zr 5s"], [6.8, 35.6, 1, "93% Zr 4d"], [9.3, 17.7, 2, "88% S 3p"], [10.0, 20.9, 2, "84% S 3p"], [13.2, 18.8, 2, "57% S 3p, 25% H 1s"], [21.1, 12.8, 2, "72% S 3s"], [35.2, 41.0, 3, "99% Zr 4p"], [36.7, 40.4, 3, "99% Zr 4p"], [59.7, 27.7, 2, "99% Zr 4s", "DFT's"]], "BEB_cross_section_Å²": {"8 eV": 0.774, "10 eV": 2.08, "12 eV": 3.78, "15 eV": 5.96, "20 eV": 8.52, "30 eV": 11.1, "50 eV": 12.2, "70 eV": 11.9, "100 eV": 10.8, "200 eV": 7.92, "500 eV": 4.39, "1000 eV": 2.6}, "its_peak": {"eV": 51, "Å²": 12.2}, "BEB_rate_coefficient_for_Maxwellian_electrons_m³_per_s": {"kT = 2 eV": 2.3e-15, "kT = 3 eV": 1e-14, "kT = 5 eV": 4e-14, "kT = 10 eV": 1.3e-13}, "agreement": "Its first level, at 6.59 eV, is 3% above ωB97M-V's vertical ionisation energy. Its peak is 3% above that on Hartree–Fock's levels, and its rate at kT = 3 eV is 7% below theirs."}, "in_ωB97M-V": {"dipole_moment_D": 3.56, "mean_polarisability_Å³": 20.1}, "atoms_in_ωB97X-D3(BJ)_Å": "Zr 0.000 0.000 0.000; S -1.296 1.436 -1.463; H -0.306 2.068 -2.124", "notes_on_the_results": {"doubts": ["The doublet of Zr(SH) lies too close to its quartet to be sure of its spin."]}, "run_times": ["ωB97X-D3(BJ) relaxations of a neutral species, with its vibrations, and its single points in four functionals and with spin–orbit coupling, and its ions at that structure, its Hartree–Fock orbitals and its dipole in small fields, in PySCF (3 atoms): 470 s on 4 vCPUs (AMD EPYC).", "ωB97X-D3(BJ) single points of a neutral and its cation, with the neutral's Hartree–Fock orbitals and G0W0 levels, in PySCF (3 atoms): 27 s on 4 vCPUs (Intel Xeon)."]}